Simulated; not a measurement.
{"formula": "Zr13Co2", "space_group": "P-1", "property": "Bader charges", "method": {"name": "r²SCAN, with Bader's analysis of the density", "program": "our DFT code", "known_error": "In our tests on over 100 crystals, our DFT code's and VASP's mean charges of an element differed by 0.01 e in the median, and by about 0.3 e at most, in perchlorates, where our DFT code's match a calculation with all the electrons."}, "notes": ["Sites are numbered by element in the order of the structure's list, and are given only where an element's atoms differ by 0.05 e or more.", "A Bader charge is not an oxidation state: in a salt it's usually smaller, and in an alloy it also counts how the atoms share the space.", "Our own script averages the atoms' charges, and gives any maximum of the density on a bond between two like atoms of a non-metal or metalloid to those atoms.", "Electrons between the atoms, as in an electride, count as an atom's unless the density has a maximum there.", "The remaining notes are on the crystal's structure and ground state.", "r²SCAN puts the magnetic metals Cr, Fe and Co too low in energy beside many of their compounds, so one that has been made can seem unstable, most of all where that element is among its competing phases."], "values": {"mean_charges_e": {"Zr": 0.34, "Co": -2.18}, "charges_of_unlike_sites_e": {"Zr1": 0.61, "Zr2": 0.28, "Zr3": -0.2, "Zr4": 0.37, "Zr5": 0.93, "Zr6": 0.14, "Zr7": 0.34}, "mean_basin_volumes_Å3": {"Zr": 21.5, "Co": 22.5}}, "structure": {"cell": {"a": 5.697, "b": 5.942, "c": 9.773, "alpha": 96.95, "beta": 98.13, "gamma": 90.8}, "sites": [["Zr", "1a", 0, 0, 0], ["Zr", "2i", 0.0938, 0.9252, 0.319], ["Zr", "2i", 0.2063, 0.6695, 0.5728], ["Zr", "2i", 0.2296, 0.42, 0.2605], ["Zr", "2i", 0.2658, 0.4221, 0.9007], ["Zr", "2i", 0.3861, 0.2007, 0.5859], ["Zr", "2i", 0.4315, 0.9235, 0.8469], ["Co", "2i", 0.2905, 0.7248, 0.1112]], "relaxed_in": "r²SCAN", "starting_structure": "a calculated one from the Alexandria database"}, "ground_state": {"method": "r²SCAN", "program": "our DFT code", "energy_above_hull_meV_per_atom": 85, "magnetic_order": "none"}, "run_times": {"this_property": ["Our DFT code, r²SCAN single point with Bader charges (15 atoms, 280 k-points): 70 s on 16 vCPUs (Intel Xeon)."]}}